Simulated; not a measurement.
{"formula": "La2SF4", "space_group": "R-3m", "property": "lattice thermal conductivity", "of": {"temperature_K": 600}, "method": {"name": "the phonons' Boltzmann equation with three-phonon, four-phonon and isotope scattering, and wave-like tunnelling between branches, on forces from r²SCAN", "program": "The DFT code, phono3py 4.13 and FourPhonon 1.3, with our own scripts for the force constants", "known_error": "In our tests near 300 K, some in PBEsol, crystals that were too anharmonic for this method or had imaginary modes came out at 0.3 to 4 times the measured value."}, "notes": ["The crystal is taken as perfectly ordered, and any mixing of its elements on one kind of site, as in a solid solution, would usually lower the conductivity, and greatly if their masses differ widely.", "An element's sites are numbered in the order in which the structure lists them.", "Wavevectors q are in the reciprocal axes of the conventional cell.", "The remaining notes are on the crystal's structure and ground state.", "The gap of a halide in r²SCAN is typically 25 to 35% too narrow, by our tests."], "caution": "Some of these results are doubtful; see the notes after them.", "values": {"conductivity_W_per_m_K": null}, "structure": {"cell": {"a": 4.16, "c": 22.676}, "sites": [["La", "6c", 0, 0, 0.2455], ["S", "3a", 0, 0, 0], ["F", "6c", 0, 0, 0.1386], ["F", "6c", 0, 0, 0.429]], "relaxed_in": "r²SCAN", "starting_structure": "a calculated one, made by putting other elements into a structure from the Materials Project or the Crystallography Open Database and relaxing it with the learned potential PET-OMat"}, "ground_state": {"method": "r²SCAN", "program": "dft", "energy_above_hull_meV_per_atom": 0, "magnetic_order": "none"}, "notes_on_the_results": {"notes": ["The conductivity isn't settled, since at 600 K the calculated widths of its phonons are on average 9.0% of their frequencies, and we trust this perturbation theory only up to 8%. The fitted force constants give no imaginary phonon.", "The solution itself came to 1.66 W/(m K), as a mean over directions. That and the figures below may be far off, and count as no values. In our tests, crystals that were too anharmonic mostly came out at 0.4 to 0.9 times their measured conductivities, but CuI at 4 times. The force constants were fitted to the forces in 114 randomly displaced supercells, with Born charges found by perturbation theory with r²SCAN.", "By direction, the solution came to 1.80 W/(m K) in the plane of a and b, and 1.39 along c.", "The heat capacity is 2.49 MJ/(m³ K). In displacements as large as classical thermal motion's, the cubic forces are 22% of the harmonic ones. The strongest bonds set that figure, which says little of a loosely held atom. Over all the modes, most of which carry little heat, the phonons' widths are on average 9.0% of their frequencies. Four-phonon collisions make 15% of the scattering of those that carry the heat.", "Half of the heat is carried by phonons below 61 cm⁻¹, and nine tenths below 165, in a spectrum that reaches 428. Half is carried by free paths of over 5.2 nm, in modes that hold 1.3% of the heat capacity. Half is carried by phonons that are faster than 2.5 km/s, and half by those that live longer than 1.8 ps. These medians follow whichever modes still carry the heat, so more scattering can raise them.", "By frequency, in steps of 25 cm⁻¹ from zero, the shares of the heat are 10, 30, 19, 14, 10, 7, 2, 2, 2 and 2%, with 4% above 250. By branch, counted from the lowest at each wavevector, the first 6 carry 20, 24, 20, 10, 8 and 4%, and the other 15 together 14%.", "These are the 8 modes with the largest shares of the heat on this mesh of 1,521 wavevectors, each with its number of equivalent wavevectors, its frequency, speed and lifetime, and their joint share: branch 3 at q = (1/13, 0, 0), ×6, 41 cm⁻¹, 5.7 km/s, 5.7 ps, 4.4%; branch 3 at q = (0, 0, 1/3), ×2, 26 cm⁻¹, 5.3 km/s, 19 ps, 2.9%; branch 1 at q = (1/13, 0, 0), ×6, 18 cm⁻¹, 2.5 km/s, 19 ps, 2.8%; branch 2 at q = (1/13, 0, 1/3), ×6, 27 cm⁻¹, 3.4 km/s, 12 ps, 2.6%; branch 3 at q = (0, 1/13, 1/3), ×6, 45 cm⁻¹, 5.2 km/s, 4.7 ps, 2.5%; branch 2 at q = (0, 1/13, 1/3), ×6, 28 cm⁻¹, 3.4 km/s, 11 ps, 2.4%; branch 3 at q = (1/13, 0, 1/3), ×6, 46 cm⁻¹, 5.2 km/s, 3.9 ps, 2.1%; branch 2 at q = (1/13, 0, 0), ×6, 20 cm⁻¹, 2.8 km/s, 9.4 ps, 1.8%. The modes nearest Γ also stand for the longer waves that the mesh misses, so their shares, and those of the lowest frequencies, depend on the mesh. The four-phonon rates are sampled at random, so the lifetime and share of a mode that is scattered mostly that way can be far off.", "It would be 14% higher without four-phonon scattering, the same with one isotope of each element, and the same by relaxation times. Tunnelling between modes gives 29% of it, or 0.48 W/(m K), which is left out of the shares of the heat above. Our own correction for the longest sound waves, which phono3py's mesh samples poorly, gives 7% of the conductivity. In grains of 100 nm, whose walls scatter every phonon, it is 1.51 W/(m K), or 91% as much. That includes 0.48 W/(m K) of tunnelling, which was calculated again with the walls' scattering added to the modes' widths. Of the heat in those grains, tunnelling aside, half is carried below 70 cm⁻¹ and nine tenths below 182, and the lowest three branches carry 60%. With tunnelling, the conductivity within such a grain is 1.68 W/(m K) along a, 1.68 along b and 1.19 along c. Tunnelling isn't calculated again for the mean values without four-phonon scattering and with one isotope of each element, but is held at 0.48 W/(m K).", "By the fitted force constants, the lowest optical mode at Γ is 78 cm⁻¹, moving the atoms mostly perpendicular to c, with 93% of its kinetic energy on La; and the lowest mode of the waves that double the cell, at q = (0, 0, 3/2), is 50 cm⁻¹, moving the atoms mostly perpendicular to c, with 79% of its kinetic energy on La and 21% on F (12% on F1). A mode can be low because its atoms are heavy, so these shares needn't show which atom is held most loosely.", "At 600 K its phonons are strongly damped. Heat then also shifts their frequencies, which is left out, and can change the value by a third or more.", "A separate calculation of its harmonic spectrum, by frozen waves, found no imaginary mode at its own wavevectors."]}, "run_times": {"this_property": ["Drawing of randomly displaced supercells: 1 s on 4 vCPUs (Intel Xeon).", "r²SCAN single point, 118 runs: from 6 s (21 atoms, 2×2×2 k-mesh) to 34 s (35 atoms, 12 k-points) on 4 vCPUs (AMD EPYC), summing to 30 min.", "r²SCAN DFPT permittivity and Born charges with their ground state (7 atoms, 100 k-points, further k-points of its own for the field's response): 15 s on 4 vCPUs (AMD EPYC).", "phono3py and FourPhonon, phonon Boltzmann transport with three-phonon scattering and randomly sampled four-phonon processes, after a fit of force constants to given forces (7 atoms, 1,521 three-phonon q-points): 3.4 min on 16 vCPUs (AMD EPYC).", "Together these used 3.0 vCPU-hours."]}}